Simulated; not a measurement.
{"formula": "Ag2CoAlF7", "space_group": "P-1", "property": "band gap", "method": {"name": "HSE06, without phonons or spin–orbit coupling", "program": "dft", "known_error": "In our tests on 44 magnetic insulators of 3d metals, HSE06 missed the measured gap, mostly an edge of absorption, by 0.7 eV on average, and was usually too wide."}, "notes": ["Excitations within a partly filled d shell can absorb light far below this gap.", "The remaining notes are on the crystal's structure and ground state.", "r²SCAN+U can choose the wrong magnetic order, or give one to a crystal that really has none.", "With a U, an order of the d orbitals can distort a crystal far more than it really does."], "structure": {"cell": {"a": 7.215, "b": 7.265, "c": 7.282, "alpha": 88.22, "beta": 60.38, "gamma": 60.71}, "sites": [["Ag", "1a", 0, 0, 0], ["Ag", "1b", 0, 0, 0.5], ["Ag", "1c", 0, 0.5, 0], ["Ag", "1d", 0.5, 0, 0], ["Co", "1g", 0, 0.5, 0.5], ["Co", "1h", 0.5, 0.5, 0.5], ["Al", "1e", 0.5, 0.5, 0], ["Al", "1f", 0.5, 0, 0.5], ["F", "2i", 0.1294, 0.6218, 0.6202], ["F", "2i", 0.2336, 0.1835, 0.4813], ["F", "2i", 0.2659, 0.7945, 0.1255], ["F", "2i", 0.2725, 0.435, 0.1811], ["F", "2i", 0.3115, 0.1271, 0.7952], ["F", "2i", 0.3852, 0.8205, 0.5623], ["F", "2i", 0.3984, 0.5127, 0.8163]], "relaxed_in": "r²SCAN+U (U = 2.3 eV on Co)", "starting_structure": "a calculated one from the Materials Cloud three-dimensional crystals database, as copied in the data set Massive Atomic Diversity"}, "values": {"band_gap_eV": 3.26, "gap_type": "direct", "valence_top_at": "Γ", "conduction_bottom_at": "Γ", "least_direct_gap_eV": 3.26, "sizes_of_the_largest_moments_within_atomic_spheres_μB": {"Co": 2.66}}, "ground_state": {"method": "r²SCAN+U", "program": "dft", "energy_above_hull_meV_per_atom": 6, "band_gap_eV": 2.22, "magnetic_order": "ferrimagnetic"}, "notes_on_the_results": {"notes": ["Both edges belong to the spin of the negative moments.", "The remaining notes are on the crystal's structure and ground state.", "The crystal's structure is within 0.1 Å of space group C2/c.", "The crystal's relaxation began in space group Imma with 22 atoms in the primitive cell, and didn't keep that symmetry.", "Its opposed Co moments are equal, as in an antiferromagnet, and it counts as ferrimagnetic only because no symmetry relates their sites."]}, "run_times": {"this_property": ["HSE06 single point (22 atoms, 3×3×3 k-mesh, spin-polarised): 83 s on 16 vCPUs (AMD EPYC)."]}}